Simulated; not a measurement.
{"formula": "Al2CS", "space_group": "P-4m2", "property": "point defect", "of": {"defect": "S vacancy"}, "method": {"name": "HSE06 supercell at one k-point, with the atoms held where r²SCAN left them after a search in PBEsol, and corrected for its size", "program": "VASP 6.6.1, with our DFT code for the band gap and the permittivities, and pydefect 0.10.1 for the correction", "known_error": "Seven anion vacancies' levels were 0.5 eV from measured ones on average."}, "notes": ["Charges from +2 to 0 were calculated, in a supercell of 64 atoms whose images lie 10.3 Å apart. There, at one mean-value k-point, away from Γ, VASP relaxed seven defect structures with PBEsol, and then, with r²SCAN, the best at each charge that the defect held. A relaxation stops, often at its first step in the second functional, once it is predicted to gain under 4 meV more in the first or 8 meV in the second, and that gain is counted. One that runs out of steps may have up to 50 meV left. The size correction (after Kumagai and Oba) uses a static permittivity of 9.4 to 11.0 by axis."], "caution": "Some of these results are doubtful; see the notes after them.", "values": {"host_band_gap_eV": 1.19, "stable_charges": [2, 1, 0], "further_charges_may_be_stable": true, "transition_levels": [{"charges": "+2/+1", "above_valence_band_eV": 0.83, "below_conduction_band_eV": 0.35}, {"charges": "+1/0", "above_valence_band_eV": null, "below_conduction_band_eV": null}]}, "structure": {"cell": {"a": 3.443, "c": 5.131}, "sites": [["Al", "2g", 0, 0.5, 0.1885], ["C", "1a", 0, 0, 0], ["S", "1c", 0.5, 0.5, 0.5]], "relaxed_in": "r²SCAN", "starting_structure": "a calculated one from the Open Quantum Materials Database"}, "ground_state": {"method": "r²SCAN", "program": "our DFT code", "energy_above_hull_meV_per_atom": 48, "magnetic_order": "none"}, "notes_on_the_results": {"notes": ["VASP then ran HSE06 on three of the defect's structures and on the perfect cell, with the atoms held. Those are the states that were stable in r²SCAN or might become so, and the hybrid hasn't tested any other charge. The valence-band top is the perfect cell's highest level, moved by r²SCAN's step from its k-point to the true top, and the gap of 1.2 eV is HSE06's by our DFT code.", "A carrier that is widely spread in r²SCAN isn't shown to be localised in the hybrid. In so small a cell its exchange with itself and the size correction then make its level too deep, so that isn't settled.", "As the Fermi level rises through the gap, the defect's charge goes from +2 to +1, then 0. (+2/+1) lies 0.83 eV above the valence-band top and 0.35 eV below the conduction-band bottom. (+1/0) isn't settled, and came out 1.11 eV above the valence-band top and 0.08 eV below the conduction-band bottom. No negative state was found to be stable in the gap.", "Counting from the valence-band top, the study from r²SCAN's energies, in the same gap, has (+2/+1) at 0.85 eV; (+1/0) not settled.", "At a charge of +2, its 4 nearest Al (at first 2.35 Å away) move about 0.25 Å outwards. At a charge of +1, with one unpaired electron and 44% of the atoms' spin on four Al and one C, its 4 nearest Al (at first 2.35 Å away) move about 0.05 Å outwards. At a charge of 0, its 4 nearest Al (at first 2.35 Å away) move about 0.1 Å inwards.", "No run was made at a negative charge, since the search stops where PBEsol shows no level of the defect's own for more electrons, so such a state isn't ruled out.", "The remaining notes are on the crystal's structure and ground state.", "The crystal lies 48 meV per atom above another structure of this formula, one from OQMD in space group I-42d.", "At its size, the gap in r²SCAN is typically 20 to 40% too narrow, by our tests, and can be under half the real one."]}, "run_times": {"this_property": ["Our DFT code, r²SCAN single point (4 atoms, 150 k-points): 5 s on 4 vCPUs (Intel Xeon).", "Our DFT code, HSE06 single point with band energies (4 atoms, 256 k-points, bands at 1 k-point): 13 s on 16 vCPUs (Intel Xeon).", "Our DFT code, r²SCAN single point with band energies (4 atoms, 432 k-points, bands at 4 k-points): 8 s on 4 vCPUs (Intel Xeon).", "Our DFT code, r²SCAN DFPT Γ-point phonons, permittivity and Born charges with their ground state (4 atoms, 256 k-points, further k-points of its own for the field's response): 20 s on 4 vCPUs (AMD EPYC).", "pydefect, finite-size charge corrections, 8 runs: 2 to 3 s each on 4 vCPUs, summing to 17 s.", "Its runs, timed or not, include those on the perfect crystal, and the semilocal search for the defect's structures."]}}